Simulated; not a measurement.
{"formula": "CsBi3Se5", "space_group": "Pnma", "property": "relaxed structure and ground state", "method": {"name": "vdW-DF-cx", "program": "VASP 6.6.1", "in_general": "The crystal is relaxed with density functional theory in VASP, a plane-wave PAW code, using vdW-DF-cx, a nonlocal van der Waals functional, with spin. DFT starts from a learned potential's guess (PET-MAD or PET-OMat) where that lies near the starting structure, and from the starting structure too where the guess goes far. A few collinear magnetic orders are tried wherever a moment survives, and the relaxation keeps the starting symmetry unless such an order lowers it. All this is at 0 K, for perfectly ordered crystals, without zero-point energy, spin–orbit coupling or a Hubbard U. VASP gives the energies, forces and stresses, and our own optimiser moves the atoms and the cell, with the stress corrected for the finite cutoff.", "caveats": ["Spin–orbit coupling, which is left out, may narrow or close this gap. In our tests on 266 insulators with bismuth, pooled over methods from PBE and r²SCAN to hybrids and G₀W₀, it took 0.45 eV off the gap in the median, and up to 1.7."]}, "values": {"volume_Å3_per_atom": 32.08, "density_g_per_cm3": 6.64, "formation_energy_eV_per_atom": -0.592, "band_gap_eV": 0.99, "least_direct_gap_eV": 1.07, "magnetic_order": "none"}, "structure": {"cell": {"a": 22.517, "b": 4.14, "c": 12.388}, "sites": [["Cs", "4c", 0.2126, 0.25, 0.0103], ["Bi", "4c", 0.0251, 0.25, 0.1365], ["Bi", "4c", 0.1239, 0.25, 0.6962], ["Bi", "4c", 0.426, 0.25, 0.9077], ["Se", "4c", 0.0633, 0.25, 0.9151], ["Se", "4c", 0.1563, 0.25, 0.4715], ["Se", "4c", 0.2991, 0.25, 0.2544], ["Se", "4c", 0.3865, 0.25, 0.6936], ["Se", "4c", 0.4793, 0.25, 0.1388]], "relaxed_in": "vdW-DF-cx", "starting_structure": "a measured one from the Crystallography Open Database", "before_relaxation": {"space_group": "Pnma", "cell": {"a": 22.74, "b": 4.171, "c": 12.472}, "sites": [["Cs", "4c", 0.212, 0.25, 0.0115], ["Bi", "4c", 0.0238, 0.25, 0.1366], ["Bi", "4c", 0.1237, 0.25, 0.6937], ["Bi", "4c", 0.4255, 0.25, 0.9062], ["Se", "4c", 0.0633, 0.25, 0.9154], ["Se", "4c", 0.1561, 0.25, 0.4714], ["Se", "4c", 0.3011, 0.25, 0.2526], ["Se", "4c", 0.388, 0.25, 0.6942], ["Se", "4c", 0.4808, 0.25, 0.139]]}}, "measured": ["Measured at an unlisted temperature: a = 22.740 Å, b = 4.171 Å and c = 12.472 Å (Kim et al., Chemical Communications, 2006; COD 7100873). The relaxed volume is 2.4% smaller. In the measured cell, the relaxed fractional coordinates put every atom within 0.06 Å of its measured place."], "notes_on_the_results": {"notes": ["Relaxed CsBi₃Se₅: space group Pnma, 36 atoms in the primitive cell, 32.08 Å³ per atom, 6.64 g/cm³", "Neighbours: Cs has 8 Se at 3.56 to 3.80 Å. Bi1 and Bi3 have 6 Se at 2.80 to 3.10 Å [BiSe₆ octahedron, uneven bonds, angles 84 to 93°]. Bi2 has 6 Se at 2.80 to 3.19 Å [BiSe₆ octahedron, uneven bonds, angles 81 to 96°]. Se1 has 4 Bi (1 at 2.87, 2 at 2.94 and 1 at 3.04 Å) and 1 Cs at 3.56 Å. Se2 and Se4 have 3 Bi at 2.80 to 2.96 Å and 2 Cs at 3.64 to 3.80 Å. Se3 has 2 Bi at 2.80 Å (96° apart) and 3 Cs (1 at 3.60 and 2 at 3.80 Å). Se5 has 6 Bi at 2.97 to 3.19 Å.", "Formation energy: −0.592 eV per atom, from bcc Cs (space group Im-3m), rhombohedral Bi (space group R-3m) and trigonal Se (space group P3_121).", "Magnetism: no moments survive from a start with parallel spins.", "Band gap (vdW-DF-cx): 0.99 eV, indirect, from a point near k = (0, 0.13, 0.27) to the zone-boundary point k = (0, 0, 0.5). At their nearest, the two edges' k-points lie 0.23 Å⁻¹ apart. The least direct gap is 1.07 eV, at a point near k = (0, 0, 0.46). Spin–orbit coupling, which is left out, may narrow or close this gap. In our tests on 266 insulators with bismuth, pooled over methods from PBE and r²SCAN to hybrids and G₀W₀, it took 0.45 eV off the gap in the median, and up to 1.7. Here k is in the reciprocal axes of the conventional cell."]}, "run_times": {"this_calculation": ["The learned potential PET-MAD, first guess at the structure, which DFT may not use (36 atoms): 13 s on 4 vCPUs (AMD EPYC).", "VASP, vdW-DF-cx single point, 2 runs (36 atoms): 9.7 min (6 k-points, spin-polarised, light settings) and 9.8 min (20 k-points) on 32 vCPUs.", "The learned potential PET-OMat, finite-difference Hessian to precondition DFT's relaxation (36 atoms): 12 s on 4 vCPUs (AMD EPYC).", "VASP, vdW-DF-cx relaxation (36 atoms, 6 k-points, 4 steps): 18 min on 32 vCPUs (AMD EPYC).", "VASP, vdW-DF-cx single point with band energies (36 atoms, 20 k-points, bands at 106 k-points): 48 min on 32 vCPUs (AMD EPYC).", "Together these used 45 vCPU-hours."]}}